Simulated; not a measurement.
{"property": "capture of carriers at a defect's level", "host": "β-Ga₂O₃", "formula": "Ga2O3", "space_group": "C2/m", "defect": "Be on a site of Ga next to Ca on a site of Ga", "symbol": "Be_Ga–Ca_Ga", "level": "(0/-1)", "lies_on": "site 1 of Ga's 2 kinds (4 O at a mean 1.84 Å in the crystal) and site 2 of Ga's 2 kinds (6 O at a mean 2.00 Å in the crystal)", "series": ["Capture at the levels of Be_Ga–Ca_Ga in β-Ga₂O₃", "Capture at the (0/-1) level of Be_Ga in β-Ga₂O₃, alone and with a neighbouring defect", "Capture at the (0/-1) level of Ca_Ga in β-Ga₂O₃, alone and with a neighbouring defect"], "method": "Every value is calculated by DFT, and not measured, in our plane-wave PAW DFT code. Each is under its method's name: the screened hybrid HSE06; DD-r²SCAN, which is r²SCAN with a share of 1/ε∞ = 0.265 of unscreened exact exchange; the middle-range hybrid HISS; or plain r²SCAN, whose gap is too narrow. The cell has 170 sites, on r²SCAN's lattice, with one mean-value k-point and smooth cutoffs centred on 510 eV (HSE06 and HISS) and 540 eV (DD-r²SCAN and r²SCAN). Each charge's start came from a search of many sites, shapes and spins in r²SCAN and HSE06, on an earlier build. HSE06 relaxed those starts. To find two states that a downhill path joins, one charge's structure is then given the other charge and relaxed. Each method relaxed both states at those spins, and followed each along the line through the minima, with closed shells kept unpolarised. Lower electronic states were searched for at both minima's structures, and not at the other points. The points take a looser SCF tolerance than the default, which moved a test's energy by under 0.2 meV. Where the carrier leaves its orbital on the defect, the difference of the two curves is extended as a straight line. Levels have Kumagai and Oba's correction (Phys. Rev. B 89, 195205), and count from that method's own band edges. The ions beyond the cell are added, as a second vibration that a point charge displaces, to the relaxation energies, Huang–Rhys factors, light, barriers and cross-sections. Cross-sections follow Alkauskas, Yan and Van de Walle (Phys. Rev. B 90, 075202), on each method's anharmonic curves. All take HSE06's electron–phonon coupling with the bands within 26 meV of the edge, uncorrected for the cell's charge, and a point charge's Sommerfeld factor at HSE06's harmonic mean mass. That analysis is by our own code. There is no spin–orbit coupling, dispersion term, vibrational entropy or narrowing of the gap by vibrations.", "lab_check": {"result": "This kind missed most of the marks that were set before it was compared with measurements. Only its levels passed. The figures are HSE06's, mostly for Si, Ge and GaN, and no gate oxide or silicon nitride was checked.", "levels": "Passed in HSE06 and DD-r²SCAN, and missed in the other two. 55 of 57 were found, and missed by 0.13 eV on average (10% of the gap), and by up to 0.67. DD-r²SCAN's missed by 0.13, HISS's by 0.18 and r²SCAN's by 0.28. Differences within a host missed by 0.14 eV, which is 90% of their mean size, though those over 0.2 eV had the right sign in 93% of pairs. The only three in oxides (Ga₂O₃ and ZnO) were all about 0.4 eV too shallow (34 to 71% of their depth). HSE06's gaps of GaN and AlN are 8% too narrow, and the other hybrids' 5 to 16% too wide. Oxides' gaps may be further off.", "relaxation_energies": "Missed. 20 were too large by 0.17 eV on average (53% of the measured mean), as an offset and not a factor, and the other hybrids' were larger still. In GaN about 0.07 eV of that comes from how the measured ones are defined. Changes within a host were good to 28%, and those over 0.1 eV had the right sign in 96% of pairs. Ten phonon energies were 37% too low, largely as they leave out the ions beyond the cell.", "light": "Missed. All 16 energies were too low, by 0.45 eV on average (17%; DD-r²SCAN's missed by 12% and HISS's by 11%) and by up to 1.3 in ZnO, though changes over 0.2 eV within a host all had the right sign. Ten widths in GaN were within 11% on average, but their order was unreliable.", "cross_sections": "Missed badly. 30 of 44 got a value. The 16 that release under three times their relaxation energy were off by a median factor of 10, and by up to 10⁵. The other 14 were off by a median factor of about 6,000, and by up to 10¹⁰ or more, nearly all too low, as were all 7 at attractive centres.", "barriers": "Missed. The cross-sections' own had a value for only 11, which missed by 0.02 eV on average, or as much as their size. Of the 16 classical barriers on the curves, 8 were under 0.1 eV, and the rest were 0.12 to 2.3 eV. So a high barrier or a small cross-section here doesn't show that the real capture is slow."}, "known_error": "A random sample, of 69 levels of 25 defects, was repeated in HSE06 in a cell about twice as large, at one k-point. In gaps over 2 eV the levels moved by 0.3% of the gap on average, the relaxation energies by 1.5% of their mean and the barriers by 5% of theirs. In narrower gaps those were 1.3%, 7% and 27%, the last mostly in a few cases. Cross-sections typically moved under twofold, but at worst by over 10⁵ (in Ge). By the later, fuller set of those repeats, about one in nine distances between the minima, and one in seven Huang–Rhys factors, moved by 10% or more. Searching 26 crossings in all coordinates changed their barriers by about 20% of their mean, and lowered 5 by over 0.1 eV. In a small cell, VASP's HSE06 repeated 172 sums of the two relaxation energies to 0.3% of their mean in the wider gaps, and to 0.5% in the narrower. In one more it ended in another electronic state, and was 55% higher. A barrier that rests on an extended curve is rough. Searching 61 defects again, with three times the random moves, found a lower state at 7 of their 183 stable charges (4%).", "definitions": "Q is the mass-weighted distance along the straight line from the higher charge's minimum (x = 0) to the lower's (x = 1). A charge's relaxation energy is its energy at the other's structure above its own minimum. Its phonon energy is from the cell's curvature along Q about that minimum, and its Huang–Rhys factor counts the phonons in its relaxation. A barrier on the curves is the least classical energy at which the two states meet, with the carrier at its band's edge. Tunnelling or a crossing off the line can make a real activation energy far lower, and a repulsive centre's field adds to it. Marcus's is (released − λ)²/4λ, for the mean relaxation energy λ, where the two are within twofold. A capture is inverted if it releases more than the final charge's relaxation energy. Light's energies are vertical ones, between the level and that band's edge. They're given where they lie in the gap and both charges keep the carrier on the defect, and don't show that it glows. A width is at half height, for a Gaussian. It takes one vibration along the line for all those in the cell, and so is narrower than they would give wherever soft and stiff ones both take part. A cross-section is for direct capture by many phonons alone, into one final structure, and is the coefficient over √(3kT/m), with the density-of-states mass. It leaves out capture through excited or hydrogen-like states, other vibrations, Auger capture and light, so a real one can be far larger. The carrier is taken to be in its band, though many oxides trap holes by themselves. A host's atom between the sites, with an empty site beside it, has sometimes just swung aside by about 1 Å, with its bonds whole. A small v is a vacancy.", "notes_with_values_in_HSE06_unless_they_name_another_method": ["In this host HSE06 traps a hole with no defect, about 0.24 eV from its band's edge. So a defect binds one only by as much as its level is deeper than that.", "Some of these results are doubtful; see the notes after them."], "band_gap_eV": {"HSE06": 4.21, "DD-r²SCAN": 5.54, "HISS": 5.39, "r²SCAN": 3.02}, "level_above_valence_band_eV": {"HSE06": 1.57, "DD-r²SCAN": 2.01, "HISS": 2.09, "r²SCAN": 0.45}, "distance_between_the_minima_u½Å": {"HSE06": 4.74, "DD-r²SCAN": 5.03, "HISS": 5.16, "r²SCAN": 4.24}, "longest_move_of_an_atom_Å": {"HSE06": 0.65, "DD-r²SCAN": 0.7, "HISS": 0.72, "r²SCAN": 0.58}, "part_of_each_relaxation_energy_from_ions_beyond_the_cell_eV": 0.3, "states": [{"charge": 0, "net_spin_μB": 0, "structure_in_HSE06": "One Be lies 0.40 Å from a 4-fold site of Ga, with 4 O at 1.57 to 1.72 Å. One Ca lies 0.30 Å from a 6-fold site of Ga, with 6 O at 2.15 to 2.42 Å. Those two atoms are 3.23 Å apart. Of the host's other atoms, these have drawn together: O–O from 2.95 to 1.47 Å. Of the host's other atoms, these have drawn apart: Ga–O from 1.94 to 2.69 Å.", "relaxation_energy_eV": {"HSE06": 2.48, "DD-r²SCAN": 2.97, "HISS": 3.44, "r²SCAN": 1.06}, "phonon_energy_meV": {"HSE06": 69, "DD-r²SCAN": 71, "HISS": 76, "r²SCAN": 63}, "Huang_Rhys_factor": {"HSE06": 35.0, "DD-r²SCAN": 41.0, "HISS": 45.0, "r²SCAN": 16.0}}, {"charge": -1, "net_spin_μB": 1, "structure_in_HSE06": "One Be lies on a 4-fold site of Ga, with 4 O at 1.63 to 1.74 Å. One Ca lies on a 6-fold site of Ga, with 6 O at 2.15 to 2.35 Å. Those two atoms are 3.36 Å apart.", "relaxation_is_a_rough_one_from_an_extended_curve_in": "HSE06, DD-r²SCAN, HISS and r²SCAN", "relaxation_energy_eV": {"HSE06": 4.55, "DD-r²SCAN": 4.92, "HISS": 5.23, "r²SCAN": 4.13}, "phonon_energy_meV": {"HSE06": 39, "DD-r²SCAN": 42, "HISS": 44, "r²SCAN": 38}, "Huang_Rhys_factor": {"HSE06": 110.0, "DD-r²SCAN": 110.0, "HISS": 120.0, "r²SCAN": 100.0}}], "electron_capture": {"reaction": "Be_Ga–Ca_Ga(0) + e⁻ → Be_Ga–Ca_Ga(-1)", "centre": "neutral", "energy_released_eV": {"HSE06": 2.64, "DD-r²SCAN": 3.53, "HISS": 3.3, "r²SCAN": 2.57}, "barrier_rests_on_an_extended_curve_in": "DD-r²SCAN and r²SCAN", "Marcus's_barrier_eV": {"HSE06": 0.05, "DD-r²SCAN": 0.01, "HISS": 0.06}, "no_cross_section": "No usable electron–phonon coupling was obtained."}, "hole_capture": {"reaction": "Be_Ga–Ca_Ga(-1) + h⁺ → Be_Ga–Ca_Ga(0)", "centre": "attractive", "energy_released_eV": {"HSE06": 1.57, "DD-r²SCAN": 2.01, "HISS": 2.09, "r²SCAN": 0.45}, "barrier_rests_on_an_extended_curve_in": "r²SCAN", "Marcus's_barrier_eV": {"HSE06": 0.27, "DD-r²SCAN": 0.24, "HISS": 0.29}, "no_cross_section": "No usable electron–phonon coupling was obtained."}, "agreement_between_methods": {"the_level_lies": {"in the gap's lower half": "HSE06, DD-r²SCAN, HISS and r²SCAN"}, "the_lower_barrier_on_the_curves_is": {"the electron's": "HSE06, DD-r²SCAN, HISS and r²SCAN"}, "the_electron's_capture_is": {"not inverted": "HSE06, DD-r²SCAN, HISS and r²SCAN"}, "the_hole's_capture_is": {"not inverted": "HSE06, DD-r²SCAN, HISS and r²SCAN"}, "range_of_λ_among_the_hybrids_as_percent_of_its_mean": 21}, "atoms_in_HSE06": {"orbital_that_takes_the_carrier": "By Löwdin's projections at x = 0.5 and one k-point, which can make like atoms differ, it has 50% on O4 (mostly p) and 37% on O3 (mostly p), and 1% on the half of the atoms that is furthest from the defect.", "bonds_and_near_distances_that_change_most_Å_from_0_to_-1": ["O3–O4 1.472 → 2.414", "Ga2–O3 2.689 → 1.934", "Ga2–O10 1.899 → 2.039", "Ga1–O4 2.168 → 2.060", "O4–Ca1 2.423 → 2.328", "O1–Be1 1.569 → 1.661"], "columns": "atom | place at x = 0, in Å from the defect's middle | move to x = 1, in Å | moments at x = 0 and 1, in μB | Bader charges likewise", "nearest_atoms": ["Be1 | -0.02 -0.62 -1.49 | -0.14 -0.22 0.09 | 0.00 0.01 | 1.75 1.76", "Ca1 | 0.02 0.62 1.49 | -0.03 0.06 0.11 | 0.00 0.01 | 1.60 1.59", "O1 | 1.20 -0.75 -2.47 | -0.05 -0.06 0.04 | 0.00 0.00 | -1.48 -1.46", "O2 | -0.98 0.64 -1.43 | -0.03 -0.07 0.04 | 0.00 0.01 | -1.47 -1.45", "O3 | -0.67 -2.03 -0.99 | -0.40 -0.16 -0.49 | 0.00 0.09 | -0.81 -1.39", "O4 | 0.09 -1.34 0.06 | 0.21 0.15 0.17 | 0.00 0.80 | -0.79 -0.90", "O5 | -2.12 0.69 1.40 | -0.02 0.01 0.00 | 0.00 0.00 | -1.36 -1.37", "O6 | 0.46 2.48 0.47 | 0.00 0.00 0.01 | 0.00 0.00 | -1.37 -1.37", "O7 | 2.04 0.67 2.53 | 0.01 0.01 0.01 | 0.00 0.00 | -1.37 -1.37", "O8 | -0.14 -0.98 3.18 | 0.01 -0.01 0.03 | 0.00 0.00 | -1.36 -1.36", "O9 | -0.14 2.33 3.20 | 0.00 0.04 0.02 | 0.00 0.00 | -1.35 -1.36", "Ga1 | -0.06 -2.48 1.90 | 0.04 0.04 -0.06 | 0.00 0.01 | 2.04 2.04", "Ga2 | -3.21 -2.32 -1.80 | 0.24 0.00 0.01 | 0.00 0.00 | 2.01 2.04", "O10 | -4.99 -2.35 -2.47 | 0.10 -0.01 0.00 | 0.00 0.00 | -1.35 -1.35"]}, "curves_in_HSE06": {"columns": "x | Q in u½Å | the cell's energy in eV above its own minimum, of Be_Ga–Ca_Ga(0) | of Be_Ga–Ca_Ga(-1). Brackets mark a point that the curve leaves out, as one charge's electrons are changing their state there or before it, and a dash one that wasn't obtained.", "points": ["-0.35 | -1.66 | 2.665 | (5.990)", "-0.28 | -1.32 | 1.451 | (4.778)", "-0.20 | -0.94 | 0.632 | (3.960)", "-0.13 | -0.63 | 0.258 | (3.587)", "0.00 | 0.00 | 0.000 | (3.327)", "0.17 | 0.79 | 0.250 | 2.699", "0.33 | 1.58 | 0.781 | 1.539", "0.50 | 2.37 | 1.368 | 0.793", "0.67 | 3.16 | 1.825 | 0.340", "0.83 | 3.95 | 2.056 | 0.088", "1.00 | 4.74 | 2.186 | 0.000", "1.21 | 5.76 | 2.525 | 0.222", "1.34 | 6.34 | (2.965) | 0.651", "1.46 | 6.94 | (3.735) | 1.444", "1.59 | 7.52 | – | 2.650"]}, "host_crystal": {"primitive_cell_Å": ["0.0000 3.0398 0.0000", "-1.3888 0.0000 5.6410", "6.1283 -1.5199 0.0022"], "supercell_matrix": [[-2, -2, -1], [-4, 1, 0], [1, -1, -2]], "nearest_image_Å": 12.6, "means_over_directions_in_r²SCAN": {"optical_permittivity": 3.78, "static_permittivity": 11.0, "mean_longitudinal_optical_phonon_meV": 80}, "masses_of_one_band_and_valley_in_HSE06": {"electron": {"density_of_states": 0.27, "harmonic_mean": 0.27}, "hole": {"density_of_states": 3.7, "harmonic_mean": 3.6}}}, "notes_on_the_results": {"notes_with_values_in_HSE06_unless_they_name_another_method": ["At the other charge's structure Be_Ga–Ca_Ga(0) has a lower electronic state than the one whose values are given: by 0.88 eV in HSE06 (net spin 2 μB), 1.38 eV in DD-r²SCAN (net spin 2 μB), 1.46 eV in HISS (net spin 2 μB) and 0.44 eV in r²SCAN (net spin 2 μB).", "When the lowest Be_Ga–Ca_Ga(0) was given an electron, a carrier stayed spread over the cell as it relaxed.", "In HSE06, DD-r²SCAN and HISS an atom moves by over 0.6 Å, so one straight vibration describes the change only roughly.", "In r²SCAN the relaxation energy of Be_Ga–Ca_Ga(0) is from a calculated point that the curves leave out, where the carrier has partly spread. The extended curve passes above it, at 1.18 eV, since the spreading lowers that point and the extension can overshoot, so the hole's barrier is rough."]}, "run_times": ["HSE06 relaxation and search for lower electronic states in our DFT code, 4 runs (170 atoms): 22 to 38 s each on one H100.", "HSE06 in our DFT code: both charges' relaxations, the points of both curves, and the searches for lower electronic states (170 atoms): 328 s on one H100.", "HSE06 relaxation of the perfect supercell, and band edges in the primitive cell, in our DFT code (170 atoms): 19 s on one H200.", "DD-r²SCAN in our DFT code: both charges' relaxations, the points of both curves, and the searches for lower electronic states (170 atoms): 482 s on one H100.", "DD-r²SCAN relaxation of the perfect supercell, and band edges in the primitive cell, in our DFT code (170 atoms): 17 s on one H200.", "HISS in our DFT code: both charges' relaxations, the points of both curves, and the searches for lower electronic states (170 atoms): 466 s on one H100.", "HISS relaxation of the perfect supercell, and band edges in the primitive cell, in our DFT code (170 atoms): 51 s on one H200.", "r²SCAN in our DFT code: both charges' relaxations, the points of both curves, and the searches for lower electronic states (170 atoms): 1,432 s on 32 vCPUs (AMD EPYC 9755).", "r²SCAN relaxation of the perfect supercell, and band edges in the primitive cell, in our DFT code (170 atoms): 20 s on 32 vCPUs (AMD EPYC)."]}